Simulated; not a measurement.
{"formula": "Sr5Te4S", "space_group": "I4/mmm", "property": "refractive index and optical absorption", "method": {"name": "r²SCAN+rVV10 by independent particles, moved to HSE06's gap, without excitons, local fields, phonons or spin–orbit coupling", "program": "dft", "known_error": "In our tests on 54 crystals with direct gaps over 1.2 eV, it missed the refractive index measured below the gap by 3% on average, while Abbe numbers were about a quarter too high, and absorption near the edge was often only half the measured."}, "notes": ["If p, d or f levels of Te form a band edge, spin–orbit coupling mixes them, which can brighten a weak or forbidden transition, though not one that parity forbids, and can shrink the spread between polarisations.", "The onsets share the error of HSE06's gap. In our tests on 150 semiconductors to which it gave 1 to 4 eV, HSE06 missed the measured gap by 0.3 eV on average, and was up to about 1 eV too narrow in ionic ones.", "Coordinates of k are in the reciprocal axes of the conventional cell.", "The remaining notes are on the crystal's structure and ground state.", "The gap in r²SCAN+rVV10 is typically 20 to 30% too narrow, by our tests.", "With spin–orbit coupling a gap in r²SCAN+rVV10 is usually too narrow, so it needn't be nearer the real one than the gap without."], "caution": "Some of these results are doubtful; see the notes after them.", "values": {"refractive_index_at_long_wavelengths": 2.29, "electronic_permittivity": 5.24, "refractive_index_at_589_nm": 2.45, "refractive_index_at_589_nm_by_polarisation": {"across c": 2.45, "along c": 2.44}, "birefringence_at_long_wavelengths": 0.004, "birefringence_at_589_nm": 0.01, "abbe_number": null, "onset_of_direct_absorption_at_1_per_μm_eV": 3.08, "onset_above_band_gap_eV": 0.64, "onset_of_direct_absorption_at_10_per_μm_eV": 3.38, "direct_absorption_at_589_nm_per_μm": 0, "efficiency_of_an_ideal_solar_cell_0.5_μm_thick_by_direct_absorption_percent": 3.3}, "structure": {"cell": {"a": 4.643, "c": 32.65}, "sites": [["Sr", "2a", 0, 0, 0], ["Sr", "4e", 0, 0, 0.2001], ["Sr", "4e", 0, 0, 0.407], ["Te", "4e", 0, 0, 0.0985], ["Te", "4e", 0, 0, 0.3025], ["S", "2b", 0, 0, 0.5]], "relaxed_in": "r²SCAN+rVV10", "starting_structure": "a calculated one from the Alexandria database"}, "ground_state": {"method": "r²SCAN+rVV10", "program": "dft", "energy_above_hull_meV_per_atom": 44, "magnetic_order": "none"}, "notes_on_the_results": {"notes": ["Every transition is moved up by 0.39 eV, which makes the least direct gap 2.48 eV, as in HSE06. The band gap in HSE06 is 2.44 eV, and without phonons nothing is absorbed between the two.", "The transition across r²SCAN+rVV10's least direct gap, at the zone-boundary point k = (0, 0, 1), is forbidden or nearly so: its Kane energy 2|p|²/m is under 0.01 eV. The first transition at that point whose mean Kane energy is 1 eV or more lies 0.61 eV higher.", "Direct absorption that is under 1 per μm, but can still matter in a thick piece, begins at the least direct gap of 2.48 eV.", "Some polarisation reaches 1 per μm at 3.06 eV, and at 3.28 eV all of them do, a spread of 0.21 eV. By axis, it is first reached at 3.06 eV across c and 3.28 eV along c.", "Up to 9 eV, the mean ε₂, smoothed, has a peak of 8.4 at 6.1 eV.", "The mean index rises by 0.1416 from 656 to 486 nm, for an Abbe number of 10.2, which doesn't count, since the crystal absorbs at or near those wavelengths.", "Sunlight (AM1.5G) offers 7.0 mA/cm² above the band gap of 2.44 eV, of which a film 500 nm thick on a mirror, with no reflection at its front, absorbs 1.7. With only the radiative loss of a perfect absorber with that gap, a film's efficiency would be 3.3%.", "Spin–orbit coupling, which is left out, narrows the least direct gap by 0.30 eV, and may move the onsets by as much."]}, "run_times": {"this_property": ["HSE06 single point with band energies (10 atoms, 25 k-points, bands at 3 k-points): 17 s on 16 vCPUs (AMD EPYC).", "r²SCAN+rVV10 single point with independent-particle optics, 2 runs (10 atoms, 49 k-points): 26 s (1 k-point for the optics, 46 empty bands) and 2.4 min (86 empty bands) on 4 vCPUs (AMD EPYC).", "Together these used 16 vCPU-minutes."]}}